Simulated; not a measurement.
{"formula": "Mg3MnN4", "space_group": "Pmn2_1", "property": "phonon spectrum", "method": {"name": "harmonic phonons by finite displacements in r²SCAN", "program": "The DFT code for the forces and phonopy 4.13 for the interpolation, with our own scripts for the force constants and sums", "known_error": "In our tests on crystals that r²SCAN makes magnetic metals, the highest optical frequency at Γ, without any longitudinal shift, was typically 4% from the measured one and at worst 19% (12 crystals), but it gave a stable ferromagnet (hcp Co) a large imaginary mode in two programs."}, "notes": ["The force constants are from frozen waves at 8 distinct wavevectors, on a superlattice that is at least 10 Å across.", "The electrons are smeared by 0.15 eV, which weakens any anomaly that comes from the Fermi surface.", "The sums over the modes are given whether or not the crystal survives to each temperature, and leave out anharmonicity, thermal expansion, the electrons' part and the spins' part.", "The k-points can move a metal's low modes far: in our tests a denser mesh raised one by half in one metal, and made a large imaginary one real in another.", "The spectrum is that of this magnetic state, and weak moments that the real metal lacks could hide an instability.", "An instability that the Fermi surface causes between the calculated wavevectors could be missed, as could a weak one to a uniform strain.", "The Debye temperature is that of a Debye spectrum with the same mean frequency, and can lie far from the usual one, which rests on the sound waves.", "The dispersion's lines are in the reciprocal axes of the conventional cell, and run from Γ up to the wave that doubles the primitive cell. A point with * is interpolated, which is least sure for the lowest branches, and can make a real mode imaginary.", "Wavevectors q are in the reciprocal axes of the conventional cell.", "The remaining notes are on the crystal's structure and ground state.", "r²SCAN can give a metal moments that are too large, or that the real one lacks, and can choose the wrong order."], "caution": "The crystal's structure or ground state is in some doubt; see the notes after the results.", "structure": {"cell": {"a": 6.526, "b": 5.679, "c": 5.161}, "sites": [["Mg", "2a", 0, 0.1509, 0], ["Mg", "4b", 0.2468, 0.3283, 0.4987], ["Mn", "2a", 0, 0.825, 0.4902], ["N", "2a", 0, 0.1156, 0.593], ["N", "2a", 0, 0.8205, 0.1586], ["N", "4b", 0.2215, 0.6819, 0.5949]], "relaxed_in": "r²SCAN", "starting_structure": "a calculated one from the Alexandria database"}, "values": {"has_imaginary_modes": false, "highest_frequency_cm-1": 836, "optical_frequencies_at_gamma_cm-1": [160, 167, 180, 212, 220, 222, 223, 232, 267, 279, 282, 295, 296, 307, 312, 325, 347, 347, 370, 381, 396, 432, 436, 443, 449, 451, 468, 472, 491, 524, 532, 541, 542, 554, 561, 561, 586, 593, 690, 696, 742, 752, 754, 774, 831], "frequencies_at_zone_boundary_cm-1": {"q = (0, 1/2, 0)": [81, 111, 113, 140, 166, 178, 202, 206, 214, 219, 223, 259, 263, 278, 293, 294, 310, 310, 318, 342, 346, 374, 383, 399, 432, 440, 449, 450, 480, 481, 492, 499, 518, 531, 538, 544, 553, 553, 588, 591, 609, 663, 693, 738, 748, 748, 779, 836], "q = (0, 0, 1/2)": [108, 108, 113, 113, 151, 151, 151, 151, 193, 193, 223, 223, 261, 261, 281, 281, 285, 285, 347, 347, 366, 366, 390, 390, 454, 454, 462, 462, 481, 481, 500, 500, 526, 526, 547, 547, 559, 559, 590, 590, 655, 655, 719, 719, 730, 730, 808, 808], "q = (1/2, 0, 0)": [111, 111, 116, 116, 187, 187, 210, 210, 245, 245, 256, 256, 267, 267, 287, 287, 323, 323, 333, 333, 354, 354, 376, 376, 433, 433, 446, 446, 468, 468, 493, 493, 528, 528, 548, 548, 561, 561, 586, 586, 628, 628, 702, 702, 756, 756, 814, 814], "q = (1/2, 0, 1/2)": [113, 113, 149, 149, 156, 156, 160, 160, 205, 205, 233, 233, 259, 259, 286, 286, 301, 301, 311, 311, 376, 376, 380, 380, 440, 440, 467, 467, 474, 474, 509, 509, 518, 518, 545, 545, 561, 561, 575, 575, 643, 643, 715, 715, 747, 747, 807, 807], "q = (0, 1/2, 1/2)": [133, 133, 144, 144, 159, 159, 166, 166, 185, 185, 231, 231, 242, 242, 251, 251, 292, 292, 309, 309, 379, 379, 390, 390, 459, 459, 462, 462, 488, 488, 498, 498, 531, 531, 541, 541, 548, 548, 591, 591, 629, 629, 722, 722, 753, 753, 801, 801], "q = (1/2, 1/2, 1/2)": [135, 135, 149, 149, 161, 161, 201, 201, 216, 216, 221, 221, 244, 244, 256, 256, 314, 314, 320, 320, 340, 340, 357, 357, 460, 460, 462, 462, 490, 490, 506, 506, 535, 535, 541, 541, 552, 552, 579, 579, 592, 592, 753, 753, 756, 756, 790, 790], "q = (1/2, 1/2, 0)": [137, 137, 153, 153, 172, 172, 185, 185, 246, 246, 256, 256, 278, 278, 292, 292, 318, 318, 324, 324, 339, 339, 366, 366, 436, 436, 442, 442, 478, 478, 493, 493, 529, 529, 538, 538, 554, 554, 590, 590, 631, 631, 698, 698, 763, 763, 812, 812]}, "dispersion_cm-1": {"(ζ, 0, 0)": {"ζ = 0": [0, 0, 0, 160, 167, 180, 212, 220, 222, 223, 232, 267, 279, 282, 295, 296, 307, 312, 325, 347, 347, 370, 381, 396, 432, 436, 443, 449, 451, 468, 472, 491, 524, 532, 541, 542, 554, 561, 561, 586, 593, 690, 696, 742, 752, 754, 774, 831], "ζ = 1/4*": [54, 57, 101, 161, 173, 188, 189, 206, 226, 252, 258, 261, 270, 277, 287, 300, 315, 318, 330, 331, 358, 359, 378, 389, 427, 446, 447, 448, 463, 464, 473, 494, 526, 531, 544, 550, 554, 561, 565, 592, 592, 673, 699, 720, 746, 767, 789, 827], "ζ = 1/2": [111, 111, 116, 116, 187, 187, 210, 210, 245, 245, 256, 256, 267, 267, 287, 287, 323, 323, 333, 333, 354, 354, 376, 376, 433, 433, 446, 446, 468, 468, 493, 493, 528, 528, 548, 548, 561, 561, 586, 586, 628, 628, 702, 702, 756, 756, 814, 814]}, "(0, ζ, 0)": {"ζ = 0": [0, 0, 0, 160, 167, 180, 212, 220, 222, 223, 232, 267, 279, 282, 295, 296, 307, 312, 325, 347, 347, 370, 381, 396, 432, 436, 443, 449, 451, 468, 472, 491, 524, 532, 541, 542, 554, 561, 561, 586, 593, 690, 696, 742, 752, 754, 774, 831], "ζ = 1/4*": [54, 62, 117, 141, 179, 184, 196, 197, 213, 225, 231, 242, 274, 277, 295, 304, 307, 326, 327, 332, 363, 365, 385, 395, 431, 440, 449, 449, 465, 472, 482, 493, 522, 536, 536, 544, 549, 555, 576, 587, 592, 688, 691, 737, 750, 754, 777, 833], "ζ = 1/2": [81, 111, 113, 140, 166, 178, 202, 206, 214, 219, 223, 259, 263, 278, 293, 294, 310, 310, 318, 342, 346, 374, 383, 399, 432, 440, 449, 450, 480, 481, 492, 499, 518, 531, 538, 544, 553, 553, 588, 591, 609, 663, 693, 738, 748, 748, 779, 836]}, "(0, 0, ζ)": {"ζ = 0": [0, 0, 0, 160, 167, 180, 212, 220, 222, 223, 232, 267, 279, 282, 295, 296, 307, 312, 325, 347, 347, 370, 381, 396, 432, 436, 443, 449, 451, 468, 472, 491, 524, 532, 541, 542, 554, 561, 561, 586, 593, 690, 696, 742, 752, 754, 774, 831], "ζ = 1/4*": [68, 69, 117, 130, 163, 164, 174, 195, 201, 210, 213, 240, 258, 277, 281, 293, 298, 316, 334, 351, 361, 371, 372, 394, 441, 452, 456, 459, 473, 475, 490, 496, 523, 531, 542, 551, 552, 561, 567, 587, 592, 698, 704, 726, 742, 749, 786, 824], "ζ = 1/2": [108, 108, 113, 113, 151, 151, 151, 151, 193, 193, 223, 223, 261, 261, 281, 281, 285, 285, 347, 347, 366, 366, 390, 390, 454, 454, 462, 462, 481, 481, 500, 500, 526, 526, 547, 547, 559, 559, 590, 590, 655, 655, 719, 719, 730, 730, 808, 808]}}, "density_of_states": {"bin_width_cm-1": 50, "percent_of_modes": [0, 1, 6, 9, 8, 10, 8, 8, 4, 10, 11, 8, 3, 2, 5, 4, 2]}, "mean_frequency_cm-1": 415, "mean_frequency_by_element_cm-1": {"Mg": 305, "Mn": 371, "N": 508}, "debye_temperature_of_the_mean_frequency_K": 796, "widest_gap_cm-1": 27, "branch_groups": [{"branches": 24, "range_cm-1": [0, 399], "kinetic_energy_percent": {"Mg": 61, "N": 21, "Mn": 17}}, {"branches": 8, "range_cm-1": [426, 509], "kinetic_energy_percent": {"N": 73, "Mg": 25}}, {"branches": 16, "range_cm-1": [518, 836], "kinetic_energy_percent": {"N": 82}}], "zero_point_energy_meV_per_atom": 77.1, "vibrational_free_energy_meV_per_atom": {"50 K": 77, "100 K": 76, "200 K": 70, "298 K": 58, "600 K": -14, "1000 K": -164}, "vibrational_entropy_J_per_K_mol_atoms": {"50 K": 0.5, "100 K": 2.7, "200 K": 9.1, "298 K": 15.3, "600 K": 29.6, "1000 K": 41.6}, "isochoric_heat_capacity_J_per_K_mol_atoms": {"50 K": 1.4, "100 K": 5.6, "200 K": 13.2, "298 K": 17.8, "600 K": 22.7, "1000 K": 24.1}, "isochoric_specific_heat_at_298_K_J_per_g_K": 0.773, "mean_on_site_force_constant_N_per_m": {"Mg": 155, "Mn": 614, "N": 241}, "rms_displacement_along_one_axis_at_298_K_Å": {"Mg": 0.083, "Mn": 0.06, "N": 0.08}, "rms_displacement_along_one_axis_at_0_K_Å": {"Mg": 0.053, "Mn": 0.035, "N": 0.055}, "rms_displacement_by_axis_at_298_K_Å": {"Mg": {"a": 0.079, "b": 0.078, "c": 0.091}, "Mn": {"a": 0.06, "b": 0.059, "c": 0.062}, "N": {"a": 0.078, "b": 0.077, "c": 0.083}}}, "ground_state": {"method": "r²SCAN", "program": "dft", "energy_above_hull_meV_per_atom": 137, "magnetic_order": "ferromagnetic"}, "notes_on_the_results": {"notes": ["The zone's boundary is listed only where a wave doubles the cell. The softest mode there has 40% of its kinetic energy on Mg, 30% on N and 30% on Mn, and moves the atoms mostly along a.", "The forces are those of its calculated ferromagnetic order at 0 K.", "The remaining notes are on the crystal's structure and ground state.", "Without a U, r²SCAN may turn an insulating nitride with moments into a metal: in our tests HSE06 opened a gap of over 0.3 eV in 12 of 40 such metals."]}, "run_times": {"this_property": ["r²SCAN single point, 119 runs (spin-polarised): from 15 s (16 atoms, 256 k-points) to 3.8 min (32 atoms, 128 k-points) on 16 vCPUs, summing to 3.5 h.", "phonopy, phonon spectrum and thermal properties from given force constants (16 atoms): 2 s on 4 vCPUs (AMD EPYC).", "phonopy, phonon density of states from given force constants (16 atoms): 1 s on 4 vCPUs (AMD EPYC).", "phonopy, phonon dispersion from given force constants (16 atoms): 2 s on 4 vCPUs (AMD EPYC).", "Together these used 55 vCPU-hours."]}}